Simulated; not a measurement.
{"formula": "K3BeF5", "space_group": "I4/mcm", "property": "infrared spectrum", "method": {"name": "r²SCAN, from the harmonic vibrations at Γ and the Born charges", "program": "dft", "known_error": "In our tests of r²SCAN on 200 measured infrared and Raman lines of 41 crystals, half of the frequencies were within 1.6% and nine in ten within 7%, soft ones worst, but no intensity was compared with a measurement."}, "notes": ["By symmetry, the optical modes are 3A1g + 2B1g + 4B2g + 6Eg, seen in Raman spectra alone; 5A2u + 8Eu, seen in infrared spectra alone; and 2A1u + 3A2g + 3B1u + B2u, seen in neither.", "Only a few kinds of bond are examined in naming a mode's motion, so it may also stretch others.", "The lines are at their harmonic, transverse frequencies. Stability away from Γ wasn't calculated. Intensities are areas, averaged over directions and for a mole of the formula as it's written. A relative one has the largest as 100, and is null where symmetry forbids the line. Brackets give the direction of the field that is absorbed. Only the main shares of the kinetic energy are given.", "The remaining notes are on the crystal's structure and ground state.", "A measured crystal that otherwise matches it is reported with a distortion to a lower symmetry, which the calculated one lacks.", "The gap of a halide in r²SCAN is typically 25 to 35% too narrow, by our tests."], "structure": {"cell": {"a": 7.08, "c": 10.74}, "sites": [["K", "4a", 0, 0, 0.25], ["K", "8h", 0.1783, 0.6783, 0], ["Be", "4b", 0, 0.5, 0.25], ["F", "4c", 0, 0, 0], ["F", "16l", 0.1249, 0.6249, 0.3355]], "relaxed_in": "r²SCAN", "starting_structure": "a measured one from the Crystallography Open Database"}, "values": {"infrared_active_lines": 13, "strongest_line_cm-1": 807, "its_intensity_km_per_mol": 872, "total_intensity_km_per_mol": 2140, "highest_polar_longitudinal_frequency_cm-1": 894, "lines": [{"frequency_cm-1": 59, "symmetry": "Eg", "relative_intensity": null, "raman_active": true, "kinetic_energy": "K 56%, F 41%"}, {"frequency_cm-1": 84, "symmetry": "Eu (⊥ c)", "relative_intensity": 2, "raman_active": false, "kinetic_energy": "F 69%, K 31%", "motion": "turns BeF₄ groups"}, {"frequency_cm-1": 94, "symmetry": "B2u", "relative_intensity": null, "raman_active": false, "kinetic_energy": "F 100%", "motion": "turns BeF₄ groups"}, {"frequency_cm-1": 94, "symmetry": "Eg", "relative_intensity": null, "raman_active": true, "kinetic_energy": "K 68%, F 30%"}, {"frequency_cm-1": 94, "symmetry": "A2g", "relative_intensity": null, "raman_active": false, "kinetic_energy": "F 86%", "motion": "turns BeF₄ groups"}, {"frequency_cm-1": 97, "symmetry": "Eu (⊥ c)", "relative_intensity": 8, "raman_active": false, "kinetic_energy": "K 55%, F 44%"}, {"frequency_cm-1": 123, "symmetry": "B2g", "relative_intensity": null, "raman_active": true, "kinetic_energy": "F 66%, K 26%", "motion": "shifts BeF₄ groups"}, {"frequency_cm-1": 124, "symmetry": "A2g", "relative_intensity": null, "raman_active": false, "kinetic_energy": "K 89%"}, {"frequency_cm-1": 126, "symmetry": "B1u", "relative_intensity": null, "raman_active": false, "kinetic_energy": "K 99%"}, {"frequency_cm-1": 130, "symmetry": "A2u (∥ c)", "relative_intensity": 3, "raman_active": false, "kinetic_energy": "K 52%, F 44%"}, {"frequency_cm-1": 135, "symmetry": "B1g", "relative_intensity": null, "raman_active": true, "kinetic_energy": "K 100%"}, {"frequency_cm-1": 135, "symmetry": "Eg", "relative_intensity": null, "raman_active": true, "kinetic_energy": "F 89%", "motion": "turns BeF₄ groups"}, {"frequency_cm-1": 136, "symmetry": "Eu (⊥ c)", "relative_intensity": 4, "raman_active": false, "kinetic_energy": "K 57%, F 39%"}, {"frequency_cm-1": 142, "symmetry": "A1g", "relative_intensity": null, "raman_active": true, "kinetic_energy": "K 100%"}, {"frequency_cm-1": 154, "symmetry": "Eg", "relative_intensity": null, "raman_active": true, "kinetic_energy": "K 68%, F 31%"}, {"frequency_cm-1": 160, "symmetry": "Eu (⊥ c)", "relative_intensity": 23, "raman_active": false, "kinetic_energy": "K 76%, F 24%"}, {"frequency_cm-1": 168, "symmetry": "A2u (∥ c)", "relative_intensity": 19, "raman_active": false, "kinetic_energy": "K 66%, F 33%"}, {"frequency_cm-1": 181, "symmetry": "A1u", "relative_intensity": null, "raman_active": false, "kinetic_energy": "F 100%"}, {"frequency_cm-1": 185, "symmetry": "A2u (∥ c)", "relative_intensity": 8, "raman_active": false, "kinetic_energy": "F 72%, K 28%"}, {"frequency_cm-1": 191, "symmetry": "B2g", "relative_intensity": null, "raman_active": true, "kinetic_energy": "K 73%, F 26%"}, {"frequency_cm-1": 206, "symmetry": "A2g", "relative_intensity": null, "raman_active": false, "kinetic_energy": "K 98%"}, {"frequency_cm-1": 231, "symmetry": "Eu (⊥ c)", "relative_intensity": 4, "raman_active": false, "kinetic_energy": "F 88%"}, {"frequency_cm-1": 237, "symmetry": "Eu (⊥ c)", "relative_intensity": 17, "raman_active": false, "kinetic_energy": "F 84%, K 16%"}, {"frequency_cm-1": 242, "symmetry": "B1g", "relative_intensity": null, "raman_active": true, "kinetic_energy": "F 100%", "motion": "bends BeF₄ groups"}, {"frequency_cm-1": 253, "symmetry": "B1u", "relative_intensity": null, "raman_active": false, "kinetic_energy": "F 99%", "motion": "bends BeF₄ groups"}, {"frequency_cm-1": 270, "symmetry": "A1u", "relative_intensity": null, "raman_active": false, "kinetic_energy": "F 100%", "motion": "bends BeF₄ groups"}, {"frequency_cm-1": 286, "symmetry": "A1g", "relative_intensity": null, "raman_active": true, "kinetic_energy": "F 100%", "motion": "bends BeF₄ groups"}, {"frequency_cm-1": 375, "symmetry": "Eg", "relative_intensity": null, "raman_active": true, "kinetic_energy": "F 92%", "motion": "bends BeF₄ groups"}, {"frequency_cm-1": 387, "symmetry": "Eu (⊥ c)", "relative_intensity": 1, "raman_active": false, "kinetic_energy": "F 92%", "motion": "bends BeF₄ groups"}, {"frequency_cm-1": 388, "symmetry": "A2u (∥ c)", "relative_intensity": 0, "raman_active": false, "kinetic_energy": "F 92%", "motion": "bends BeF₄ groups"}, {"frequency_cm-1": 407, "symmetry": "B2g", "relative_intensity": null, "raman_active": true, "kinetic_energy": "F 93%", "motion": "bends BeF₄ groups"}, {"frequency_cm-1": 558, "symmetry": "A1g", "relative_intensity": null, "raman_active": true, "kinetic_energy": "F 100%", "motion": "stretches Be–F symmetrically"}, {"frequency_cm-1": 560, "symmetry": "B1u", "relative_intensity": null, "raman_active": false, "kinetic_energy": "F 100%", "motion": "stretches Be–F symmetrically"}, {"frequency_cm-1": 807, "symmetry": "Eu (⊥ c)", "relative_intensity": 100, "raman_active": false, "kinetic_energy": "Be 82%, F 17%", "motion": "stretches Be–F antisymmetrically"}, {"frequency_cm-1": 825, "symmetry": "Eg", "relative_intensity": null, "raman_active": true, "kinetic_energy": "Be 83%, F 17%", "motion": "stretches Be–F antisymmetrically"}, {"frequency_cm-1": 835, "symmetry": "A2u (∥ c)", "relative_intensity": 57, "raman_active": false, "kinetic_energy": "Be 84%, F 16%", "motion": "stretches Be–F antisymmetrically"}, {"frequency_cm-1": 840, "symmetry": "B2g", "relative_intensity": null, "raman_active": true, "kinetic_energy": "Be 84%, F 15%", "motion": "stretches Be–F antisymmetrically"}]}, "ground_state": {"method": "r²SCAN", "program": "dft", "energy_above_hull_meV_per_atom": 0, "magnetic_order": "none"}, "notes_on_the_results": {"notes": ["The Born charges, as means over directions and each element's atoms, are 1.16 for K, 1.73 for Be and −1.04 for F.", "The remaining notes are on the crystal's structure and ground state.", "The crystal's relaxation began in space group P4/ncc with 36 atoms in the primitive cell, and ended within 0.03 Å of the higher symmetry of space group I4/mcm."]}, "run_times": {"this_property": ["r²SCAN DFPT Γ-point phonons, permittivity and Born charges with their ground state (18 atoms, 75 k-points, further k-points of its own for the field's response): 27 s on 16 vCPUs (AMD EPYC)."]}}